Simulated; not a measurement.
{"formula": "Cu2(OH)3Cl", "space_group": "C2/m", "property": "refractive index and optical absorption", "method": {"name": "r²SCAN by independent particles, moved to HSE06's gap, without excitons, local fields, phonons or spin–orbit coupling", "program": "dft", "known_error": "We have no test on magnets, and in our tests on 54 other crystals with direct gaps over 1.2 eV, it missed the refractive index measured below the gap by 3% on average."}, "notes": ["The onsets share the error of HSE06's gap. In our tests on nine magnetic oxides of copper, HSE06's gap was always wider than the measured one, by 1.4 eV on average.", "Coordinates of k are in the reciprocal axes of the conventional cell.", "The remaining notes are on the crystal's structure and ground state.", "A measured crystal that otherwise matches it is reported with a distortion to a lower symmetry, which the calculated one lacks.", "r²SCAN can choose the wrong magnetic order, or give one to a crystal that really has none."], "caution": "Some of these results are doubtful; see the notes after them.", "structure": {"cell": {"a": 10.021, "b": 6.824, "c": 6.147, "beta": 116.3}, "sites": [["Cu", "2a", 0, 0, 0], ["Cu", "2c", 0, 0, 0.5], ["Cu", "4e", 0.25, 0.25, 0], ["O", "4i", 0.2179, 0, 0.1441], ["O", "8j", 0.0475, 0.193, 0.7602], ["H", "4i", 0.2634, 0, 0.3221], ["H", "8j", 0.0208, 0.3043, 0.2842], ["Cl", "4i", 0.3131, 0, 0.6914]], "relaxed_in": "r²SCAN", "starting_structure": "a calculated one from the Materials Project"}, "values": {"refractive_index_at_long_wavelengths": 1.82, "electronic_permittivity": 3.31, "refractive_index_at_589_nm": 1.86, "refractive_index_at_589_nm_by_polarisation": {"at 31° from a": 1.83, "along b": 1.85, "at 58° from c": 1.91}, "birefringence_at_long_wavelengths": 0.072, "birefringence_at_589_nm": 0.086, "abbe_number": 24, "onset_of_direct_absorption_at_1_per_μm_eV": 3.59, "onset_above_band_gap_eV": 0.4, "onset_of_direct_absorption_at_10_per_μm_eV": 4.29, "direct_absorption_at_589_nm_per_μm": 0, "efficiency_of_an_ideal_solar_cell_0.5_μm_thick_by_direct_absorption_percent": 0.8}, "measured": ["Measured on Cu2Cl(OH)3 (atacamite, Pnma): refractive index 1.86 (at 589 nm).", "Measured on Cu2(OH)3Cl (paratacamite, R-3): refractive index 1.842 (at 589 nm, in the basal plane).", "Measured on Cu2Cl(OH)3 (atacamite, Pnma): refractive index 1.86 (at 589 nm, single value).", "Measured on Cu2Cl(OH)3 (atacamite, Pnma): size of the birefringence 0.05 (at 589 nm).", "Measured on Cu2(OH)3Cl (atacamite, Pnma): size of the birefringence 0.049 (at 589 nm, gamma minus alpha)."], "ground_state": {"method": "r²SCAN", "program": "dft", "energy_above_hull_meV_per_atom": 6, "magnetic_order": "ferrimagnetic"}, "notes_on_the_results": {"notes": ["Every transition is moved up by 2.76 eV, which makes the least direct gap 3.53 eV, as in HSE06. The band gap in HSE06 is 3.19 eV, and without a phonon or the flip of a spin nothing is absorbed between the two.", "The transition across r²SCAN's least direct gap, at the zone-boundary point k = (1, 0, 0), is forbidden or nearly so: its Kane energy 2|p|²/m is under 0.01 eV. No transition at that point up to 3.0 eV higher has a mean Kane energy of 1 eV.", "Some polarisation reaches 1 per μm at 3.57 eV, and at 3.89 eV all of them do, a spread of 0.32 eV. The first polarisation lies along b and the last perpendicular to the ab plane, 90° apart.", "Up to 11 eV, the mean ε₂, smoothed by 0.1 eV, has peaks of 2.5 at 4.8 eV, 1.8 at 5.8 eV and 1.5 at 8.5 eV.", "Sunlight (AM1.5G) offers 1.1 mA/cm² above the band gap of 3.19 eV, of which a film 500 nm thick on a mirror, with no reflection at its front, absorbs 0.3 by direct transitions. With only the radiative loss of a perfect absorber with that gap, a film's efficiency would be 0.8%. That is as uncertain as the absorption near the edge.", "The shift exceeds the gap that it corrects, so the strength of the absorption near the edge is uncertain. Where that absorption is strong, the index is uncertain too, even at long wavelengths. In a magnet one shift for all transitions is crude, and those within an ion's own shell, which colour many such crystals, are missing.", "The remaining notes are on the crystal's structure and ground state.", "The crystal lies 6 meV per atom above another structure of this formula, one from the Materials Project in space group P2_1/c.", "Its opposed Cu moments are equal, as in an antiferromagnet, and it counts as ferrimagnetic only because no symmetry relates their sites.", "Without a U, the gap in r²SCAN of a compound with moments on an open d shell can be several times too narrow."]}, "run_times": {"this_property": ["HSE06 single point with band energies (18 atoms, 36 k-points, bands at 4 k-points, spin-polarised): 31 s on 16 vCPUs (AMD EPYC).", "r²SCAN single point with independent-particle optics (18 atoms, 192 k-points, 96-point k-mesh for the optics, 112 bands, k·p interpolation between the k-points, spin-polarised): 33 s on 16 vCPUs (AMD EPYC).", "r²SCAN single point with independent-particle optics (18 atoms, 192 k-points, 1 k-point for the optics, 23 empty bands, spin-polarised): 31 s on 16 vCPUs (AMD EPYC).", "Together these used 25 vCPU-minutes."]}}